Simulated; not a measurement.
{"formula": "RbSeH", "space_group": "P2_1/m", "property": "phonon spectrum", "method": {"name": "harmonic phonons by finite displacements in r²SCAN+rVV10", "program": "The DFT code for the forces and phonopy 4.13 for the interpolation, with our own scripts for the force constants and sums", "known_error": "In our tests of r²SCAN on insulators without moments, the highest optical frequency at Γ, without any longitudinal shift, was typically 1.3% from the measured one (91 crystals) and the entropy at 298 K 1.2% (62), with nine in ten within about 6 and 4%, but one soft polar mode was 30% too low."}, "notes": ["The force constants are from frozen waves at 10 distinct wavevectors, on a superlattice that is at least 14 Å across.", "The LO–TO splitting is from Born charges and ε∞ found by perturbation theory with r²SCAN.", "The sums over the modes are given whether or not the crystal survives to each temperature, and leave out anharmonicity and thermal expansion.", "An instability between the calculated wavevectors could be missed, as could a weak one to a uniform strain.", "The Debye temperature is that of a Debye spectrum with the same mean frequency, and can lie far from the usual one, which rests on the sound waves.", "The dispersion's lines are in the reciprocal axes of the conventional cell, and run from Γ up to the wave that doubles the primitive cell. A point with * is interpolated, which is least sure for the lowest branches, and can make a real mode imaginary. At ζ = 0 the longitudinal modes have their shift for that direction.", "Wavevectors q are in the reciprocal axes of the conventional cell.", "The remaining notes are on the crystal's structure and ground state.", "The gap in r²SCAN+rVV10 is typically 20 to 30% too narrow, by our tests."], "structure": {"cell": {"a": 4.576, "b": 5.372, "c": 7.053, "beta": 102.83}, "sites": [["Rb", "2e", 0.2475, 0.25, 0.2557], ["H", "2e", 0.5398, 0.25, 0.8918], ["Se", "2e", 0.248, 0.25, 0.7527]], "relaxed_in": "r²SCAN+rVV10", "starting_structure": "a calculated one, made by putting other elements into a structure from the Materials Project or the Crystallography Open Database and relaxing it with the learned potential PET-OMat"}, "values": {"has_imaginary_modes": false, "highest_frequency_cm-1": 2357, "optical_frequencies_at_gamma_cm-1": [29, 36, 57, 75, 85, 94, 96, 97, 100, 284, 347, 360, 362, 2349, 2353], "frequencies_at_zone_boundary_cm-1": {"q = (0, 0, 1/2)": [18, 19, 21, 26, 69, 71, 82, 83, 95, 96, 97, 98, 318, 329, 350, 354, 2350, 2354], "q = (1/2, 1/2, 0)": [28, 28, 36, 36, 57, 57, 86, 86, 94, 94, 99, 99, 268, 268, 377, 377, 2353, 2353], "q = (0, 1/2, 0)": [30, 30, 58, 58, 65, 65, 75, 75, 93, 93, 95, 95, 325, 325, 343, 343, 2351, 2351], "q = (1/2, 0, 0)": [34, 41, 65, 68, 70, 72, 74, 77, 79, 85, 95, 96, 290, 295, 326, 335, 2352, 2357], "q = (1/2, 1/2, 1/2)": [44, 44, 46, 46, 67, 67, 74, 74, 92, 92, 96, 96, 285, 285, 346, 346, 2354, 2354], "q = (0, 1/2, 1/2)": [56, 56, 64, 64, 65, 65, 73, 73, 85, 85, 90, 90, 320, 320, 356, 356, 2351, 2351], "q = (1/2, 0, 1/2)": [57, 63, 65, 68, 70, 70, 75, 75, 80, 84, 85, 90, 267, 291, 315, 368, 2352, 2356]}, "dispersion_cm-1": {"(ζ, 0, 0)": {"ζ = 0": [0, 0, 0, 29, 36, 57, 85, 90, 94, 96, 100, 114, 284, 347, 360, 362, 2351, 2353], "ζ = 1/8*": [7, 19, 22, 32, 43, 56, 84, 90, 92, 96, 99, 112, 288, 337, 348, 362, 2351, 2354], "ζ = 1/4*": [16, 38, 40, 42, 53, 56, 83, 88, 89, 93, 96, 107, 299, 316, 323, 358, 2351, 2355], "ζ = 3/8*": [26, 47, 53, 56, 60, 70, 80, 82, 85, 88, 95, 99, 298, 301, 313, 347, 2351, 2356], "ζ = 1/2": [34, 41, 65, 68, 70, 72, 74, 77, 79, 85, 95, 96, 290, 295, 326, 335, 2352, 2357]}, "(0, ζ, 0)": {"ζ = 0": [0, 0, 0, 29, 36, 57, 75, 85, 96, 97, 100, 124, 284, 347, 360, 362, 2349, 2353], "ζ = 1/8*": [8, 17, 23, 38, 39, 54, 75, 84, 96, 96, 99, 122, 287, 347, 357, 360, 2349, 2353], "ζ = 1/4*": [15, 33, 42, 43, 49, 57, 73, 79, 93, 96, 97, 117, 295, 346, 350, 353, 2350, 2353], "ζ = 3/8*": [23, 38, 48, 53, 61, 68, 72, 78, 86, 95, 95, 107, 308, 341, 344, 344, 2350, 2352], "ζ = 1/2": [30, 30, 58, 58, 65, 65, 75, 75, 93, 93, 95, 95, 325, 325, 343, 343, 2351, 2351]}, "(0, 0, ζ)": {"ζ = 0": [0, 0, 0, 29, 36, 57, 81, 85, 94, 96, 100, 121, 284, 347, 360, 362, 2350, 2353], "ζ = 1/8*": [5, 5, 20, 28, 35, 60, 82, 85, 94, 95, 100, 119, 287, 347, 359, 359, 2350, 2353], "ζ = 1/4*": [10, 11, 25, 33, 39, 69, 82, 85, 90, 95, 100, 114, 296, 348, 351, 357, 2350, 2354], "ζ = 3/8*": [15, 17, 22, 29, 56, 79, 82, 83, 86, 96, 99, 106, 308, 339, 349, 355, 2350, 2354], "ζ = 1/2": [18, 19, 21, 26, 69, 71, 82, 83, 95, 96, 97, 98, 318, 329, 350, 354, 2350, 2354]}}, "density_of_states": {"bin_width_cm-1": 200, "percent_of_modes": [67, 22, 0, 0, 0, 0, 0, 0, 0, 0, 0, 11]}, "mean_frequency_cm-1": 380, "mean_frequency_by_element_cm-1": {"Rb": 69, "H": 990, "Se": 80}, "debye_temperature_of_the_mean_frequency_K": 728, "widest_gap_cm-1": 1972, "branch_groups": [{"branches": 12, "range_cm-1": [0, 125], "kinetic_energy_percent": {"Rb": 50, "Se": 50}}, {"branches": 4, "range_cm-1": [267, 377], "kinetic_energy_percent": {"H": 99}}, {"branches": 2, "range_cm-1": [2349, 2357], "kinetic_energy_percent": {"H": 99}}], "zero_point_energy_meV_per_atom": 70.6, "vibrational_free_energy_meV_per_atom": {"50 K": 69, "100 K": 61, "200 K": 34, "298 K": -2, "600 K": -153, "1000 K": -407}, "vibrational_entropy_J_per_K_mol_atoms": {"50 K": 9.2, "100 K": 19.1, "200 K": 31.7, "298 K": 39.9, "600 K": 55.0, "1000 K": 66.6}, "isochoric_heat_capacity_J_per_K_mol_atoms": {"50 K": 12.0, "100 K": 16.4, "200 K": 19.8, "298 K": 21.0, "600 K": 22.2, "1000 K": 23.2}, "isochoric_specific_heat_at_298_K_J_per_g_K": 0.381, "mean_on_site_force_constant_N_per_m": {"Rb": 28, "H": 112, "Se": 133}, "rms_displacement_along_one_axis_at_298_K_Å": {"Rb": 0.193, "H": 0.308, "Se": 0.193}, "rms_displacement_along_one_axis_at_0_K_Å": {"Rb": 0.059, "H": 0.2, "Se": 0.06}, "rms_displacement_by_axis_at_298_K_Å": {"Rb": {"a": 0.2, "b": 0.19, "c": 0.188}, "H": {"a": 0.288, "b": 0.337, "c": 0.326}, "Se": {"a": 0.199, "b": 0.191, "c": 0.189}}}, "measured": ["Measured on RbSeH (α): heat capacity 16.4 cal/(mol K) (298 to 420 K, constant Cp from heat content over range).", "Measured on RbSeH (α): heat capacity 16.4 cal/(mol K), or 22.87 J/(K·mol of atoms) (298 to 420 K, constant Cp from heat content over range)."], "ground_state": {"method": "r²SCAN+rVV10", "program": "dft", "energy_above_hull_meV_per_atom": 14, "magnetic_order": "none"}, "notes_on_the_results": {"notes": ["The optical frequencies at Γ are without the shift of the longitudinal modes, which takes none above the highest.", "The zone's boundary is listed only where a wave doubles the cell. The softest mode there has 55% of its kinetic energy on Rb and 44% on Se, and moves the atoms mostly along b. H moves furthest.", "The remaining notes are on the crystal's structure and ground state.", "The crystal lies 14 meV per atom above another structure of this formula, one from our own calculations in space group I4/m."]}, "run_times": {"this_property": ["r²SCAN+rVV10 single point, 13 runs (6 atoms, 128 k-points): 23 to 59 s each on 4 vCPUs (Intel Xeon), summing to 9.8 min.", "r²SCAN+rVV10 single point, 56 runs: from 9 s (12 atoms, 64 k-points) to 38 s (24 atoms, 32 k-points) on 16 vCPUs (Intel Xeon), summing to 15 min.", "r²SCAN DFPT permittivity and Born charges with their ground state (6 atoms, 60 k-points, further k-points of its own for the field's response): 15 s on 16 vCPUs (Intel Xeon).", "phonopy, phonon spectrum and thermal properties from given force constants (6 atoms): 2 s on 4 vCPUs (Intel Xeon).", "phonopy, phonon density of states from given force constants (6 atoms): 2 s on 4 vCPUs (Intel Xeon).", "phonopy, phonon dispersion from given force constants (6 atoms): 1 s on 4 vCPUs (Intel Xeon).", "Together these used 4.9 vCPU-hours."]}}